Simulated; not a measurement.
{"formula": "BaPd2As2", "space_group": "P4/mmm", "property": "orbital make-up of the electronic states", "method": {"name": "r²SCAN, with Löwdin's projections of the states", "program": "our DFT code", "known_error": "In our tests on 61 crystals, our DFT code and VASP agreed within 0.05 eV on a centre and 1 point on a share nine times in ten, but another choice of orbitals often changes a share by 10 to 60% of itself, and typically moves a centre by 0.1 eV, or by 0.3 for an early metal's d and 0.7 for a metal's p."}, "notes": ["Our DFT code projects the states on free atoms' orbitals, made orthogonal by Löwdin's method, and our own script averages over energy, so counts and shares are approximate.", "A shell's centre is the mean energy of the middle 80% of its filled states, over all its element's atoms, and its marks are the means around their 10% and 90% points. Its count includes its share of the bonds, so a formally empty shell has one too.", "Energies are from the Fermi level, and states are counted down to −12 eV, or −17 for Ba 5p, As 4s and As 4p. A shell may have gaps between its marks, so its centre is a mean and needn't be a level. Weight in a distant band can pull a mark far out, and the centre too.", "Densities of states are of both spins, and are converged to about 5%, except beside narrow peaks and in dips. Those at the Fermi level are averaged over about 0.1 eV, so beside a steep edge they take in its tail.", "The rest of the states lies in shells that aren't named, such as most elements' outer s, or in no orbital, as between the atoms. Most metals' empty p shells aren't projected on, so their neighbours' counts and shares take in part of that weight.", "The empty d shell of Ba is projected on for the shares, and not for the counts.", "The d shell of Ba is wide enough to take in part of the neighbours' states, so its weight at the Fermi level can be too high.", "These states are calculated without spin–orbit coupling, which would split Ba 5p."], "values": {"filled_shells": {"Ba 5p": {"electrons_per_atom": 6.0, "centre_eV": -13.61, "lower_mark_eV": -14.0, "upper_mark_eV": -12.8}, "Pd 4d": {"electrons_per_atom": 9.3, "centre_eV": -2.69, "lower_mark_eV": -4.6, "upper_mark_eV": -1.0}, "As 4s": {"electrons_per_atom": 1.7, "centre_eV": -11.0, "lower_mark_eV": -13.1, "upper_mark_eV": -5.8}, "As 4p": {"electrons_per_atom": 3.8, "centre_eV": -3.29, "lower_mark_eV": -6.3, "upper_mark_eV": -0.6}}, "states_at_the_fermi_level_per_eV_per_atom": 0.25, "mean_states_per_eV_per_atom_in_ranges_from_the_fermi_level": {"−1.5 to 0 eV": 0.67, "−0.3 to 0 eV": 0.53, "0 to 0.3 eV": 0.23, "0 to 1.5 eV": 0.24}, "shares_at_the_fermi_level_percent": {"As 4p": 44, "Pd 4d": 29, "Ba 5d": 16, "As 4s": 4, "the rest": 6}, "states_at_the_fermi_level_per_eV_per_atom_of_its_element": {"Ba 5d": 0.2, "Pd 4d": 0.19, "As 4s": 0.027, "As 4p": 0.28}}, "structure": {"cell": {"a": 4.376, "c": 5.822}, "sites": [["Ba", "1a", 0, 0, 0], ["Pd", "2e", 0, 0.5, 0.5], ["As", "2h", 0.5, 0.5, 0.2729]], "relaxed_in": "r²SCAN", "starting_structure": "a calculated one from the Materials Project"}, "ground_state": {"method": "r²SCAN", "program": "our DFT code", "energy_above_hull_meV_per_atom": 0, "magnetic_order": "none"}, "notes_on_the_results": {"notes": ["Within 1.5 eV of the Fermi level the density of states, per eV and atom and averaged over about 0.1 eV, is highest (0.97) at −0.35 eV. It stays above half of that from −0.93 to −0.18 eV. Within 1.5 eV of the Fermi level it is lowest (0.21) at +1.05 eV."]}, "run_times": {"this_property": ["Our DFT code, r²SCAN single point with density of states, 2 runs (5 atoms, 384 k-points, 2,475-point k-mesh for the density of states): 20 s each on 4 vCPUs (AMD EPYC).", "Of these, the runs added for the analysis of the shells used 80 vCPU-seconds.", "Of these, the runs added for the analysis of the Fermi level used 80 vCPU-seconds."]}}